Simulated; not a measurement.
{"formula": "Mg2In2Bi", "space_group": "P-1", "property": "electric field gradients and quadrupole couplings", "method": {"name": "r²SCAN+rVV10", "program": "dft", "known_error": "In our tests on 74 crystals, 83 quadrupole couplings of various elements lay typically 10% from the measured ones, and within 25% four times in five, though small ones can be far off."}, "notes": ["The gradients are for atoms at rest. Vzz is the tensor's principal value of largest size. A coupling is the size of eQVzz/h, for the isotope's tabulated quadrupole moment Q (Stone, IAEA, INDC(NDS)-0833, 2021, and for Bi arXiv:2503.19488). The gradients are calculated with harder PAW data than usual, which can change the gradients at elements other than Bi by about a tenth.", "Spin–orbit coupling is left out, which can move the gradients at and beside In and Bi. In our tests it moved some heavy elements' by next to nothing, and Bi's in Bi₂Se₃ by over half.", "The remaining notes are on the crystal's structure and ground state.", "The crystal's structure is within 0.1 Å of space group C2/m."], "caution": "Some of these results are doubtful; see the notes after them.", "values": {"sites": {"Mg": {"Vzz_1e21_V_per_m2": 0.17, "asymmetry": 0.55, "isotope": "25Mg", "quadrupole_coupling_size_MHz": 0.838, "highest_NQR_line_MHz": 0.239}, "In": {"Vzz_1e21_V_per_m2": 6.82, "asymmetry": 0.13, "isotope": "115In", "quadrupole_coupling_size_MHz": 127, "highest_NQR_line_MHz": 21.2}, "Bi": {"Vzz_1e21_V_per_m2": 35.8, "asymmetry": 0.25, "Vzz_axis": "at 81° to its shortest bond (to Mg)", "isotope": "209Bi", "quadrupole_coupling_size_MHz": 365, "highest_NQR_line_MHz": 60.6}}}, "structure": {"cell": {"a": 4.406, "b": 5.441, "c": 6.104, "alpha": 76.38, "beta": 69.03, "gamma": 66.36}, "sites": [["Mg", "2i", 0.4041, 0.4005, 0.7919], ["In", "2i", 0.1922, 0.2057, 0.4084], ["Bi", "1a", 0, 0, 0]], "relaxed_in": "r²SCAN+rVV10", "starting_structure": "a calculated one from the Alexandria database"}, "ground_state": {"method": "r²SCAN+rVV10", "program": "dft", "energy_above_hull_meV_per_atom": 129, "magnetic_order": "none"}, "notes_on_the_results": {"notes": ["By Löwdin's projections, Bi's p orbital along the axis of Vzz holds 1.03 electrons, and the two across it 1.35 each on average. These counts move charge from anions to cations, so they compare only between sites with like neighbours, and to about 0.03 electron. In our tests such counts followed large changes of a gradient, but not always those of about 10%.", "At Mg and In, a coarser mesh of k-points may change the gradient by up to a quarter, or by 0.04 × 10²¹ V/m² where it is small."]}, "run_times": {"this_property": ["r²SCAN+rVV10 single point with electric field gradients, 2 runs (5 atoms, 800 eV cutoff): 50 s (1,620 k-points) and 2.1 min (3,458 k-points) on 16 vCPUs (AMD EPYC).", "r²SCAN+rVV10 single point (5 atoms, 704 k-points): 11 s on 16 vCPUs (Intel Xeon).", "Together these used 50 vCPU-minutes."]}}